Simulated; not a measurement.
{"formula": "Sr3Nb5O15", "space_group": "P4/mbm", "property": "orbital make-up of the electronic states", "method": {"name": "r²SCAN, with Löwdin's projections of the states", "program": "our DFT code", "known_error": "In our tests on 61 crystals, our DFT code and VASP agreed within 0.05 eV on a centre and 1 point on a share nine times in ten, but another choice of orbitals often changes a share by 10 to 60% of itself, and typically moves a centre by 0.1 eV, or by 0.3 for an early metal's d and 0.7 for a metal's p."}, "notes": ["Our DFT code projects the states on free atoms' orbitals, made orthogonal by Löwdin's method, and our own script averages over energy, so counts and shares are approximate.", "A shell's centre is the mean energy of the middle 80% of its filled states, over all its element's atoms, and its marks are the means around their 10% and 90% points. Its count includes its share of the bonds, so a formally empty shell has one too.", "What a shell has below the lowest energy that is counted, as in the 2s bands of N, O and F, is left out, so its count can be short.", "Energies are from the Fermi level, and states are counted down to −12 eV. A shell may have gaps between its marks, so its centre is a mean and needn't be a level. Weight in a distant band can pull a mark far out, and the centre too.", "Densities of states are of both spins, and are converged to about 5%, except beside narrow peaks and in dips. Those at the Fermi level are averaged over about 0.1 eV, so beside a steep edge they take in its tail.", "The rest of the states lies in shells that aren't named, such as most elements' outer s, or in no orbital, as between the atoms. Most metals' empty p shells aren't projected on, so their neighbours' counts and shares take in part of that weight.", "The empty d shell of Sr is projected on for the shares, and not for the counts.", "The d shell of Sr is wide enough to take in part of the neighbours' states, so its weight at the Fermi level can be too high."], "caution": "The crystal's structure or ground state is in some doubt; see the notes after the results.", "structure": {"cell": {"a": 12.461, "c": 3.948}, "sites": [["Sr", "2a", 0, 0, 0], ["Sr", "4g", 0.1636, 0.6636, 0], ["Nb", "2c", 0, 0.5, 0.5], ["Nb", "8j", 0.0817, 0.21, 0.5], ["O", "2d", 0, 0.5, 0], ["O", "4h", 0.2676, 0.7676, 0.5], ["O", "8i", 0.0836, 0.2059, 0], ["O", "8j", 0.0085, 0.6591, 0.5], ["O", "8j", 0.0622, 0.8643, 0.5]], "relaxed_in": "r²SCAN", "starting_structure": "a calculated one from the Materials Project"}, "values": {"filled_shells": {"Nb 4d": {"electrons_per_atom": 2.6, "centre_eV": -6.47, "lower_mark_eV": -7.9, "upper_mark_eV": -3.1}, "O 2p": {"electrons_per_atom": 5.0, "centre_eV": -5.17, "lower_mark_eV": -7.4, "upper_mark_eV": -3.5}}, "states_at_the_fermi_level_per_eV_per_atom": 0.11, "mean_states_per_eV_per_atom_in_ranges_from_the_fermi_level": {"−1.5 to 0 eV": 0.029, "−0.3 to 0 eV": 0.11, "0 to 0.3 eV": 0.13, "0 to 1.5 eV": 0.34}, "shares_at_the_fermi_level_percent": {"Nb 4d": 89, "O 2p": 9, "Sr 4d": 1, "the rest": 1}, "states_at_the_fermi_level_per_eV_per_atom_of_its_element": {"Sr 4d": 0.009, "Nb 4d": 0.46, "O 2p": 0.015}}, "ground_state": {"method": "r²SCAN", "program": "our DFT code", "energy_above_hull_meV_per_atom": 31, "magnetic_order": "none"}, "notes_on_the_results": {"notes": ["Within 1.5 eV of the Fermi level the density of states, per eV and atom and averaged over about 0.1 eV, is highest (0.69) at the upper end of that range. Unaveraged, it is under 0.002, as in a gap or a very light band, from about −2.83 to −0.48 eV.", "The remaining notes are on the crystal's structure and ground state.", "The crystal's relaxation began in space group P4bm with 46 atoms in the primitive cell, and ended within 0.03 Å of the higher symmetry of space group P4/mbm.", "The ground state's Fermi level lies about 0.5 eV above a gap of about 2.4 eV, with 2 electrons between them for every 46 atoms. A functional without exact exchange, or a high symmetry, can spread out a carrier that the real crystal traps."]}, "run_times": {"this_property": ["Our DFT code, r²SCAN single point with density of states, 2 runs (46 atoms, 81 k-points, 612-point k-mesh for the density of states): 2.0 to 2.2 min each on 16 vCPUs (AMD EPYC).", "Of these, the runs added for the analysis of the shells (methods run: r²SCAN) used 35 vCPU-minutes.", "Of these, the runs added for the analysis of the Fermi level (methods run: r²SCAN) used 32 vCPU-minutes.", "A calculation may also rest on runs that weren't added for it."]}}